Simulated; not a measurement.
{"fragment": "hfac", "formula": "C5HO2F6", "abbreviations": {"hfac": "hexafluoroacetylacetonate, C5HO2F6"}, "face": "Ir(111)", "about": "Part of a network of reactions for the thermal atomic layer deposition of Ir on itself. The slab was cut from the crystal at rev-vdW-DF2's lattice (a = 3.859 Å), and is 11.1 Å thick, with its lowest 67% of atoms held. In rev-vdW-DF2's tests of this slab with Cl, CO and an adatom, a finer k-mesh than the energies' moved an energy of adsorption by up to 0.02 eV (1.0%), a wider cell (where the site was the same) by 0.05 eV (2.3%), and more held layers by 0.06 eV (2.9%), where the percentages are of those energies' mean size.", "method": "Plane-wave PAW DFT. rev-vdW-DF2 made the structures and vibrations, from starts that learned potentials proposed, and r²SCAN+rVV10, optB88-vdW and RPBE are single points on those structures. optB88-vdW is close kin to rev-vdW-DF2, so their agreement shows little, and RPBE has no dispersion, so it binds large fragments too weakly. A star marks what is adsorbed. Each fragment is alone in its cell on a clean face, where a film that grows is crowded and rough. Energies are electronic, with no zero-point energy unless they say so. The slab is Ir150, with its lowest 100 atoms held, in a cell of 1.61 nm² by 30 Å, with a dipole correction. Its k-mesh is 2×2 shifted for structures and 3×3 shifted for energies, which are extrapolated from a Gaussian smearing of 0.2 eV. Each energy had a search for lower electronic states. rev-vdW-DF2's also tested for a magnet, and the other methods have spin only where it found one. Free molecules and solids were relaxed in rev-vdW-DF2 too, in cells and meshes of their own, and each method has one cutoff for them and the slab. Atoms count as bonded within 1.22 times the sum of their covalent radii plus 0.1 Å, and hollows of different stacking aren't told apart. Wavenumbers are with the slab held still, so by the reduced mass the stretch of a bond to one of its atoms is too low, by up to about half where that atom is much the lighter.", "search": "The learned potential PET-MAD relaxed 112 starts, which were made by docking it at random sites. It then tried 96 changes to the lowest. Another learned potential relaxed 144 more starts. DFT relaxed 8 of the proposed structures.", "known_errors": ["Against 9 binding energies of H, O and small molecules on Ru, Rh and Ir, derived from measurements, the mean absolute error was 0.33 eV (29% of the mean size) in rev-vdW-DF2, 0.49 (43%) in r²SCAN+rVV10, 0.33 (29%) in optB88-vdW and 0.29 (25%) in RPBE. In rev-vdW-DF2, all of them were too strong. RPBE's error is mostly that of NH₃ and two alkanes, which it binds too weakly or not at all. In rev-vdW-DF2, 7 differences between them of over 0.2 eV (0.61 on average) were 25% off, and 100% had the right sign. So rev-vdW-DF2 missed our pass mark (0.2 eV and 25%, with differences under 50% off and 85% right in sign). Trends between faces are barely tested. No measured case had a halogen, a precursor or a large ligand, or was on Mo or a compound.", "A random 75 early fragments were searched again, about three times as hard and from another seed. In rev-vdW-DF2 that found a state over 0.1 eV lower (3% of a mean formation energy) in 6 of them, by at most 0.8 eV. The larger ones among them had had about 50 to 65 starts on PET-MAD, where later ones have 112."], "first_starts_that_became_something_else_on_PET-MAD": {"CF2C(O)CHC(CF3)O* + F*": 2, "CF3CCHC(CF3)O* + O*": 1}, "formation_energy_eV": {"reaction": "2 H2O(g) + 5 CH4(g) + 6 HF(g) → hfac* + 14.5 H2(g)", "rev-vdW-DF2": 8.56, "r²SCAN+rVV10": 8.78, "optB88-vdW": 8.3, "RPBE": 12.17, "range": "3.87 eV, 41% of their mean size (0.48 eV without RPBE)", "signs": "agree"}, "in_rev-vdW-DF2": {"bonded": "O to 1 Ir; C to 1 Ir (×3); O to 2 Ir", "bonds_to_the_slab_Å": {"O1–Ir(s)": [2.04], "C2–Ir(s)": [2.24], "C3–Ir(s)": [2.18], "C5–Ir(s)": [2.09], "O6–Ir(s)": [2.15, 2.28]}, "own_bonds_Å": {"O1–C2": 1.34, "C2–C3": 1.44, "C3–C5": 1.51, "C5–O6": 1.43, "C5–C7": 1.54, "C7–F8": 1.36, "C7–F9": 1.35, "C7–F10": 1.35, "C2–C11": 1.54, "C11–F12": 1.35, "C11–F13": 1.36, "C11–F14": 1.35}, "bader_charge_e": -1.08, "bader_charges_e": {"O1": -0.96, "C2": 0.6, "C3": -0.08, "C5": 0.39, "O6": -0.87, "C7": 1.76, "F8": -0.61, "F9": -0.64, "F10": -0.63, "C11": 1.76, "F12": -0.61, "F13": -0.63, "F14": -0.64}, "work_function_eV": {"clean": 5.75, "with_it": 5.95}, "d_band_centre_of_the_bonded_atoms_when_clean_eV": -2.13, "largest_move_of_a_slab_atom_Å": 0.23, "wavenumbers_cm-1": "47 59 62 66 72 82 127 164 199 205 240 251 297 334 382 410 457 467 480 498 511 542 561 605 663 685 700 798 811 910 944 998 1068 1069 1087 1104 1122 1191 1197 1255 1365 3031", "poses_and_their_eV_above_it_on_the_structures_mesh": [["O to 1 Ir; C to 1 Ir (×3); O to 2 Ir", 0.0], ["O to 1 Ir (×2); C to 1 Ir (×2)", 0.01], ["O to 1 Ir (×2); C to 1 Ir (×3)", 0.07], ["O to 1 Ir (×2); C to 1 Ir (×3)", 0.1], ["O to 1 Ir (×2); C to 1 Ir (×3)", 0.11]], "structure_Å": "O1 0.00 0.00 2.04; C2 0.62 -1.17 2.22; C3 2.05 -1.36 2.16; H4 2.45 -2.21 2.71; C5 3.02 -0.23 1.94; O6 4.33 -0.79 1.74; C7 3.11 0.76 3.12; F8 3.31 0.08 4.28; F9 4.16 1.61 2.98; F10 2.00 1.50 3.26; C11 -0.15 -2.08 3.19; F12 -0.08 -1.55 4.44; F13 -1.46 -2.17 2.87; F14 0.35 -3.34 3.25; Ir(s) -0.14 0.40 0.05; Ir(s) 1.24 -1.99 0.23; Ir(s) 2.60 0.45 0.01; Ir(s) 4.03 -2.03 0.01; Ir(s) 5.34 0.35 0.05"}, "run_times": ["a search for a fragment's poses with the learned potential PET-MAD (164 atoms): 2,078 s on 16 vCPUs (Intel Xeon).", "relaxations with a learned potential, and not DFT (164 atoms): 39 s on one shared H100.", "rev-vdW-DF2 relaxation of a slab, 9 runs (150 to 164 atoms): 177 to 3,194 s each on 16 vCPUs (AMD EPYC, Intel Xeon).", "a run of the DFT code that needed more memory, 3 runs (150 to 164 atoms): 260 to 326 s each on 16 vCPUs (AMD EPYC).", "rev-vdW-DF2 single point on a slab, with a search for lower electronic states, 3 runs (150 to 164 atoms): 912 to 1,076 s each on 32 vCPUs (AMD EPYC).", "r²SCAN+rVV10 single point on a slab, with a search for lower electronic states, 2 runs (150 to 164 atoms): 475 to 843 s each on 16 vCPUs (AMD EPYC).", "optB88-vdW single point on a slab, with a search for lower electronic states, 2 runs (150 to 164 atoms): 189 to 765 s each on 16 vCPUs (AMD EPYC).", "RPBE single point on a slab, with a search for lower electronic states, 2 runs (150 to 164 atoms): 123 to 473 s each on 16 vCPUs (AMD EPYC, Intel Xeon).", "rev-vdW-DF2 single point on a slab, with a search for lower electronic states (150 atoms): 111 s on 16 vCPUs (AMD EPYC).", "rev-vdW-DF2 force constants of an adsorbate by finite differences in the DFT code, 3 runs (164 atoms): 1,274 to 3,197 s each on 16 vCPUs (AMD EPYC, Intel Xeon)."]}